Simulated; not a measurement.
{"formula": "RbInS2", "space_group": "C2/c", "property": "relaxed structure and ground state", "method": {"name": "AM05", "program": "VASP 6.6.1", "in_general": "The crystal is relaxed with density functional theory in VASP, a plane-wave PAW code, using AM05, a GGA functional, with spin. DFT starts from a learned potential's guess (PET-MAD or PET-OMat) where that lies near the starting structure, and from the starting structure too where the guess goes far. A few collinear magnetic orders are tried wherever a moment survives, and the relaxation keeps the starting symmetry unless such an order lowers it. All this is at 0 K, for perfectly ordered crystals, without zero-point energy, spin–orbit coupling, a Hubbard U or long-range dispersion forces. VASP gives the energies, forces and stresses, and our own optimiser moves the atoms and the cell, with the stress corrected for the finite cutoff."}, "structure": {"cell": {"a": 11.186, "b": 11.186, "c": 15.72, "beta": 100.27}, "sites": [["Rb", "8f", 0.0352, 0.1875, 0.3886], ["Rb", "8f", 0.2155, 0.4383, 0.1127], ["In", "8f", 0.1018, 0.1888, 0.6612], ["In", "8f", 0.146, 0.4365, 0.8391], ["S", "4e", 0, 0.4291, 0.25], ["S", "4e", 0, 0.9457, 0.25], ["S", "8f", 0.0457, 0.3131, 0.936], ["S", "8f", 0.2045, 0.0632, 0.5663], ["S", "8f", 0.2416, 0.1876, 0.2495]], "relaxed_in": "AM05", "starting_structure": "a measured one from the Crystallography Open Database", "before_relaxation": {"space_group": "C2/c", "cell": {"a": 11.065, "b": 11.064, "c": 15.58, "beta": 100.24}, "sites": [["Rb", "8f", 0.0349, 0.1875, 0.3878], ["Rb", "8f", 0.2155, 0.4381, 0.1122], ["In", "8f", 0.1018, 0.1883, 0.6598], ["In", "8f", 0.1467, 0.4367, 0.8404], ["S", "4e", 0, 0.4285, 0.25], ["S", "4e", 0, 0.9464, 0.25], ["S", "8f", 0.0467, 0.3128, 0.938], ["S", "8f", 0.2034, 0.0625, 0.5638], ["S", "8f", 0.2412, 0.1878, 0.2498]]}}, "values": {"volume_Å3_per_atom": 30.24, "density_g_per_cm3": 3.63, "band_gap_eV": 2.21, "least_direct_gap_eV": 2.21, "magnetic_order": "none"}, "measured": ["Measured at an unlisted temperature: a = 11.065 Å, b = 11.064 Å, c = 15.580 Å and β = 100.24° (Huang et al., Journal of Solid State Chemistry 178, 2128, 2005; COD 1535651). The relaxed volume is 3.1% larger. In the measured cell, the relaxed fractional coordinates put every atom within 0.04 Å of its measured place."], "notes_on_the_results": {"notes": ["Relaxed RbInS₂: space group C2/c, 32 atoms in the primitive cell, 30.24 Å³ per atom, 3.63 g/cm³", "Neighbours: Rb1 has 8 S (6 at 3.36 to 3.45 and 2 at 4.00 to 4.03 Å) and 2 Rb at 3.95 and 3.96 Å. Rb2 has 8 S (6 at 3.38 to 3.51 and 2 at 4.01 to 4.04 Å), 2 Rb at 3.95 and 3.96 Å and 2 In at 4.03 Å. In1 and In2 have 4 S at 2.46 to 2.48 Å [InS₄ tetrahedron]. S1, S2 and S5 have 2 In at 2.46 Å (105° apart) and 4 Rb at 3.45 to 3.51 Å. S3 and S4 have 2 In at 2.47 to 2.48 Å (105 to 107° apart) and 4 Rb (2 at 3.36 to 3.40 and 2 at 4.00 to 4.04 Å). The shortest In–In distance is 3.90 Å.", "Elemental S couldn't be calculated in AM05, so there is no formation energy.", "Magnetism: no moments survive from a start with parallel spins.", "Band gap (AM05): 2.21 eV, direct, at Γ."]}, "run_times": {"this_calculation": ["The learned potential PET-MAD, first guess at the structure, which DFT may not use (32 atoms): 13 s on 4 vCPUs (AMD EPYC).", "VASP, AM05 single point, 2 runs (32 atoms): 4.2 min (9 k-points, spin-polarised, light settings) and 5.4 min (24 k-points) on 32 vCPUs (AMD EPYC).", "The learned potential PET-OMat, finite-difference Hessian to precondition DFT's relaxation (32 atoms): 13 s on 4 vCPUs (Intel Xeon).", "VASP, AM05 relaxation (32 atoms, 9 k-points, 4 steps): 16 min on 32 vCPUs (AMD EPYC).", "VASP, AM05 single point with band energies (32 atoms, 12 k-points, bands at 78 k-points): 51 min on 32 vCPUs (AMD EPYC).", "Together these used 41 vCPU-hours."]}}